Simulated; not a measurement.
{"formula": "ZnRuSbO6", "space_group": "P4_2nm", "property": "Bader charges", "method": {"name": "r²SCAN, with Bader's analysis of the density", "program": "our DFT code", "known_error": "In our tests on over 100 crystals, our DFT code's and VASP's mean charges of an element differed by 0.01 e in the median, and by about 0.3 e at most, in perchlorates, where our DFT code's match a calculation with all the electrons."}, "notes": ["A Bader charge is not an oxidation state: in a salt it's usually smaller, and in an alloy it also counts how the atoms share the space.", "Our own script averages the atoms' charges, and gives any maximum of the density on a bond between two like atoms of a non-metal or metalloid to those atoms.", "The values leave out spin–orbit coupling.", "The remaining notes are on the crystal's structure and ground state.", "The magnetic orders were compared without spin–orbit coupling, which is strong on Ru, and can change which is lowest.", "r²SCAN can choose the wrong magnetic order, or give one to a crystal that really has none."], "caution": "The crystal's structure or ground state is in some doubt; see the notes after the results.", "structure": {"cell": {"a": 4.646, "c": 9.203}, "sites": [["Zn", "2a", 0, 0, 0], ["Ru", "2a", 0, 0, 0.3325], ["Sb", "2a", 0, 0, 0.6696], ["O", "4c", 0.1876, 0.1876, 0.4984], ["O", "4c", 0.1974, 0.1974, 0.176], ["O", "4c", 0.202, 0.202, 0.829]], "relaxed_in": "r²SCAN", "starting_structure": "a calculated one from the Alexandria database"}, "values": {"mean_charges_e": {"Zn": 1.45, "Ru": 2.2, "Sb": 3.08, "O": -1.12}, "mean_basin_volumes_Å3": {"Zn": 8.4, "Ru": 9.9, "Sb": 9.1, "O": 12.0}}, "ground_state": {"method": "r²SCAN", "program": "our DFT code", "energy_above_hull_meV_per_atom": 37, "magnetic_order": "antiferromagnetic"}, "notes_on_the_results": {"notes": ["The remaining notes are on the crystal's structure and ground state.", "Without a U, the gap in r²SCAN of a compound with moments on an open d shell can be several times too narrow."]}, "run_times": {"this_property": ["Our DFT code, r²SCAN single point with Bader charges (36 atoms, 256 k-points, spin-polarised): 2.2 min on 16 vCPUs (AMD EPYC)."]}}